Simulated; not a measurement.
{"formula": "Ti2RhAu6", "space_group": "C2/m", "property": "orbital make-up of the electronic states", "method": {"name": "r²SCAN, with Löwdin's projections of the states", "program": "our DFT code", "known_error": "In our tests on 61 crystals, our DFT code and VASP agreed within 0.05 eV on a centre and 1 point on a share nine times in ten, but another choice of orbitals often changes a share by 10 to 60% of itself, and typically moves a centre by 0.1 eV, or by 0.3 for an early metal's d and 0.7 for a metal's p."}, "notes": ["Our DFT code projects the states on free atoms' orbitals, made orthogonal by Löwdin's method, and our own script averages over energy, so counts and shares are approximate.", "A shell's centre is the mean energy of the middle 80% of its filled states, over all its element's atoms, and its marks are the means around their 10% and 90% points. Its count includes its share of the bonds, so a formally empty shell has one too.", "Energies are from the Fermi level, and states are counted down to −12 eV, or −17 for Ti 3d. A shell may have gaps between its marks, so its centre is a mean and needn't be a level. Weight in a distant band can pull a mark far out, and the centre too.", "Densities of states are of both spins, and are converged to about 5%, except beside narrow peaks and in dips. Those at the Fermi level are averaged over about 0.1 eV, so beside a steep edge they take in its tail.", "The rest of the states lies in shells that aren't named, such as most elements' outer s, or in no orbital, as between the atoms. Most metals' empty p shells aren't projected on, so their neighbours' counts and shares take in part of that weight.", "These states are calculated without spin–orbit coupling, which would split Au 5d."], "caution": "The crystal's structure or ground state is in some doubt; see the notes after the results.", "structure": {"cell": {"a": 12.732, "b": 3.793, "c": 6.602, "beta": 110.77}, "sites": [["Ti", "4i", 0.4451, 0, 0.6949], ["Rh", "2a", 0, 0, 0], ["Au", "4i", 0.1026, 0, 0.659], ["Au", "4i", 0.2189, 0, 0.3361], ["Au", "4i", 0.3392, 0, 0.0028]], "relaxed_in": "r²SCAN", "starting_structure": "a calculated one from the Alexandria database"}, "values": {"filled_shells": {"Ti 3d": {"electrons_per_atom": 2.8, "centre_eV": -2.55, "lower_mark_eV": -6.2, "upper_mark_eV": -0.3}, "Rh 4d": {"electrons_per_atom": 8.5, "centre_eV": -2.81, "lower_mark_eV": -5.6, "upper_mark_eV": -1.2}, "Au 5d": {"electrons_per_atom": 9.6, "centre_eV": -5.06, "lower_mark_eV": -6.8, "upper_mark_eV": -3.0}}, "states_at_the_fermi_level_per_eV_per_atom": 0.47, "mean_states_per_eV_per_atom_in_ranges_from_the_fermi_level": {"−1.5 to 0 eV": 0.46, "−0.3 to 0 eV": 0.43, "0 to 0.3 eV": 0.75, "0 to 1.5 eV": 1.08}, "shares_at_the_fermi_level_percent": {"Ti 3d": 57, "Au 5d": 13, "Rh 4d": 8, "the rest": 23}, "states_at_the_fermi_level_per_eV_per_atom_of_its_element": {"Ti 3d": 1.21, "Rh 4d": 0.34, "Au 5d": 0.09}}, "ground_state": {"method": "r²SCAN", "program": "our DFT code", "energy_above_hull_meV_per_atom": 53, "magnetic_order": "ferromagnetic", "kind_of_order_is_decided_in_this_method": false}, "notes_on_the_results": {"notes": ["Within 1.5 eV of the Fermi level the density of states, per eV and atom and averaged over about 0.1 eV, is highest (1.85) at +0.95 eV. It stays above half of that from +0.68 to +1.38 eV. Within 1.5 eV of the Fermi level it is lowest (0.40) at −0.35 eV.", "The remaining notes are on the crystal's structure and ground state.", "DFT often gives a metal weak moments that the real one lacks, so this one's may not be real."]}, "run_times": {"this_property": ["Our DFT code, r²SCAN single point with density of states, 2 runs (9 atoms, 3,564-point k-mesh for the density of states, spin-polarised): 3.1 min (600 k-points) and 5.6 min (2,025 k-points) on 16 vCPUs (AMD EPYC)."]}}